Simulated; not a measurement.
{"property": "capture of carriers at a defect's level", "host": "Hf₀.₅Zr₀.₅O₂ in hafnia's polar orthorhombic form, with Hf and Zr in alternate (001) planes", "formula": "HfZrO4", "space_group": "Pc", "defect": "N on a site of O next to Ta on a site of Hf", "symbol": "N_O–Ta_Hf", "level": "(0/-1)", "lies_on": "site 3 of O's 4 kinds (2 Hf and 2 Zr at a mean 2.19 Å in the crystal)", "series": ["Capture at the levels of N_O–Ta_Hf in Hf₀.₅Zr₀.₅O₂ in hafnia's polar orthorhombic form, with Hf and Zr in alternate (001) planes", "Capture at the (0/-1) level of N_O in Hf₀.₅Zr₀.₅O₂ in hafnia's polar orthorhombic form, with Hf and Zr in alternate (001) planes, alone and with a neighbouring defect", "Capture at the (0/-1) level of Ta_Hf in Hf₀.₅Zr₀.₅O₂ in hafnia's polar orthorhombic form, with Hf and Zr in alternate (001) planes, alone and with a neighbouring defect"], "method": "Every value is calculated by DFT, and not measured, in our plane-wave PAW DFT code. Each is under its method's name: the screened hybrid HSE06; DD-r²SCAN, which is r²SCAN with a share of 1/ε∞ = 0.205 of unscreened exact exchange; the middle-range hybrid HISS; or plain r²SCAN, whose gap is too narrow. The cell has 144 sites, on r²SCAN's lattice, with one mean-value k-point and smooth cutoffs centred on 510 eV (HSE06 and HISS) and 540 eV (DD-r²SCAN and r²SCAN). Each charge's start came from a search of many sites, shapes and spins in r²SCAN and HSE06, on an earlier build. HSE06 relaxed those starts. To find two states that a downhill path joins, one charge's structure is then given the other charge and relaxed. Each method relaxed both states at those spins, and followed each along the line through the minima, with closed shells kept unpolarised. Lower electronic states were searched for at both minima's structures, and not at the other points. The points take a looser SCF tolerance than the default, which moved a test's energy by under 0.2 meV. Where the carrier leaves its orbital on the defect, the difference of the two curves is extended as a straight line. Levels have Kumagai and Oba's correction (Phys. Rev. B 89, 195205), and count from that method's own band edges. The ions beyond the cell are added, as a second vibration that a point charge displaces, to the relaxation energies, Huang–Rhys factors, light, barriers and cross-sections. Cross-sections follow Alkauskas, Yan and Van de Walle (Phys. Rev. B 90, 075202), on each method's anharmonic curves. All take HSE06's electron–phonon coupling with the bands within 26 meV of the edge, uncorrected for the cell's charge, and a point charge's Sommerfeld factor at HSE06's harmonic mean mass. That analysis is by our own code. There is no spin–orbit coupling, dispersion term, vibrational entropy or narrowing of the gap by vibrations.", "lab_check": {"result": "This kind missed most of the marks that were set before it was compared with measurements. Only its levels passed. The figures are HSE06's, mostly for Si, Ge and GaN, and no gate oxide or silicon nitride was checked.", "levels": "Passed in HSE06 and DD-r²SCAN, and missed in the other two. 55 of 57 were found, and missed by 0.13 eV on average (10% of the gap), and by up to 0.67. DD-r²SCAN's missed by 0.13, HISS's by 0.18 and r²SCAN's by 0.28. Differences within a host missed by 0.14 eV, which is 90% of their mean size, though those over 0.2 eV had the right sign in 93% of pairs. The only three in oxides (Ga₂O₃ and ZnO) were all about 0.4 eV too shallow (34 to 71% of their depth). HSE06's gaps of GaN and AlN are 8% too narrow, and the other hybrids' 5 to 16% too wide. Oxides' gaps may be further off.", "relaxation_energies": "Missed. 20 were too large by 0.17 eV on average (53% of the measured mean), as an offset and not a factor, and the other hybrids' were larger still. In GaN about 0.07 eV of that comes from how the measured ones are defined. Changes within a host were good to 28%, and those over 0.1 eV had the right sign in 96% of pairs. Ten phonon energies were 37% too low, largely as they leave out the ions beyond the cell.", "light": "Missed. All 16 energies were too low, by 0.45 eV on average (17%; DD-r²SCAN's missed by 12% and HISS's by 11%) and by up to 1.3 in ZnO, though changes over 0.2 eV within a host all had the right sign. Ten widths in GaN were within 11% on average, but their order was unreliable.", "cross_sections": "Missed badly. 30 of 44 got a value. The 16 that release under three times their relaxation energy were off by a median factor of 10, and by up to 10⁵. The other 14 were off by a median factor of about 6,000, and by up to 10¹⁰ or more, nearly all too low, as were all 7 at attractive centres.", "barriers": "Missed. The cross-sections' own had a value for only 11, which missed by 0.02 eV on average, or as much as their size. Of the 16 classical barriers on the curves, 8 were under 0.1 eV, and the rest were 0.12 to 2.3 eV. So a high barrier or a small cross-section here doesn't show that the real capture is slow."}, "known_error": "A random sample, of 69 levels of 25 defects, was repeated in HSE06 in a cell about twice as large, at one k-point. In gaps over 2 eV the levels moved by 0.3% of the gap on average, the relaxation energies by 1.5% of their mean and the barriers by 5% of theirs. In narrower gaps those were 1.3%, 7% and 27%, the last mostly in a few cases. Cross-sections typically moved under twofold, but at worst by over 10⁵ (in Ge). By the later, fuller set of those repeats, about one in nine distances between the minima, and one in seven Huang–Rhys factors, moved by 10% or more. Searching 26 crossings in all coordinates changed their barriers by about 20% of their mean, and lowered 5 by over 0.1 eV. In a small cell, VASP's HSE06 repeated 172 sums of the two relaxation energies to 0.3% of their mean in the wider gaps, and to 0.5% in the narrower. In one more it ended in another electronic state, and was 55% higher. A barrier that rests on an extended curve is rough. Searching 61 defects again, with three times the random moves, found a lower state at 7 of their 183 stable charges (4%).", "definitions": "Q is the mass-weighted distance along the straight line from the higher charge's minimum (x = 0) to the lower's (x = 1). A charge's relaxation energy is its energy at the other's structure above its own minimum. Its phonon energy is from the cell's curvature along Q about that minimum, and its Huang–Rhys factor counts the phonons in its relaxation. A barrier on the curves is the least classical energy at which the two states meet, with the carrier at its band's edge. Tunnelling or a crossing off the line can make a real activation energy far lower, and a repulsive centre's field adds to it. Marcus's is (released − λ)²/4λ, for the mean relaxation energy λ, where the two are within twofold. A capture is inverted if it releases more than the final charge's relaxation energy. Light's energies are vertical ones, between the level and that band's edge. They're given where they lie in the gap and both charges keep the carrier on the defect, and don't show that it glows. A width is at half height, for a Gaussian. It takes one vibration along the line for all those in the cell, and so is narrower than they would give wherever soft and stiff ones both take part. A cross-section is for direct capture by many phonons alone, into one final structure, and is the coefficient over √(3kT/m), with the density-of-states mass. It leaves out capture through excited or hydrogen-like states, other vibrations, Auger capture and light, so a real one can be far larger. The carrier is taken to be in its band, though many oxides trap holes by themselves. A host's atom between the sites, with an empty site beside it, has sometimes just swung aside by about 1 Å, with its bonds whole. A small v is a vacancy.", "notes_with_values_in_HSE06_unless_they_name_another_method": ["In this host HSE06 traps a hole with no defect, about 0.35 eV from its band's edge. So a defect binds one only by as much as its level is deeper than that."], "band_gap_eV": {"HSE06": 5.62, "DD-r²SCAN": 6.33, "HISS": 6.49, "r²SCAN": 4.47}, "level_above_valence_band_eV": {"HSE06": 5.01, "DD-r²SCAN": 5.35, "HISS": 5.57, "r²SCAN": 4.24}, "distance_between_the_minima_u½Å": {"HSE06": 1.77, "DD-r²SCAN": 1.83, "HISS": 1.69, "r²SCAN": 1.79}, "longest_move_of_an_atom_Å": {"HSE06": 0.13, "DD-r²SCAN": 0.14, "HISS": 0.12, "r²SCAN": 0.15}, "part_of_each_relaxation_energy_from_ions_beyond_the_cell_eV": 0.29, "states": [{"charge": 0, "net_spin_μB": 0, "structure_in_HSE06": "One Ta lies on a 7-fold site of Hf, with 1 N at 1.97 Å and 6 O at 1.97 to 2.23 Å. One N lies on a 4-fold site of O, with 1 Ta at 1.97 Å, 2 Zr at 2.11 to 2.22 Å, 1 Hf at 2.26 Å and 5 O at 2.49 to 2.72 Å. Those two atoms are 1.97 Å apart.", "relaxation_energy_eV": {"HSE06": 0.9, "DD-r²SCAN": 0.95, "HISS": 0.99, "r²SCAN": 0.79}, "phonon_energy_meV": {"HSE06": 41, "DD-r²SCAN": 42, "HISS": 46, "r²SCAN": 37}, "Huang_Rhys_factor": {"HSE06": 18.0, "DD-r²SCAN": 19.0, "HISS": 19.0, "r²SCAN": 17.0}}, {"charge": -1, "net_spin_μB": 1, "structure_in_HSE06": "One Ta lies on a 7-fold site of Hf, with 1 N at 2.03 Å and 6 O at 2.06 to 2.35 Å. One N lies on a 4-fold site of O, with 1 Ta at 2.03 Å, 2 Zr at 2.09 to 2.19 Å, 1 Hf at 2.21 Å and 5 O at 2.55 to 2.70 Å. Those two atoms are 2.03 Å apart.", "relaxation_is_a_rough_one_from_an_extended_curve_in": "r²SCAN", "relaxation_energy_eV": {"HSE06": 0.77, "DD-r²SCAN": 0.84, "HISS": 0.93, "r²SCAN": 0.66}, "phonon_energy_meV": {"HSE06": 38, "DD-r²SCAN": 39, "HISS": 44, "r²SCAN": 31}, "Huang_Rhys_factor": {"HSE06": 16.0, "DD-r²SCAN": 18.0, "HISS": 18.0, "r²SCAN": 15.0}}], "electron_capture": {"reaction": "N_O–Ta_Hf(0) + e⁻ → N_O–Ta_Hf(-1)", "centre": "neutral", "energy_released_eV": {"HSE06": 0.61, "DD-r²SCAN": 0.98, "HISS": 0.93, "r²SCAN": 0.23}, "barrier_rests_on_an_extended_curve_in": "DD-r²SCAN and r²SCAN", "barrier_on_the_curves_eV": {"HSE06": 0.01, "DD-r²SCAN": 0.01, "HISS": 0.0, "r²SCAN": 0.07}, "Marcus's_barrier_eV": {"HSE06": 0.01, "DD-r²SCAN": 0.0, "HISS": 0.0, "r²SCAN": 0.08}, "emitted_light_eV": {"DD-r²SCAN": 0.14}, "absorbed_light_that_frees_the_carrier_eV": {"HSE06": 1.51, "DD-r²SCAN": 1.94, "HISS": 1.92, "r²SCAN": 1.02}, "direct_multiphonon_cross_section_at_300_K_cm²": {"HSE06": 1e-14, "DD-r²SCAN": 1.3e-14, "HISS": 1.2e-14, "r²SCAN": 9.6e-16}, "its_range_among_the_hybrids_in_decades": 0.1, "in_HSE06": {"coupling_eV_per_u½Å": 0.037, "coupling_taken_at": "N_O–Ta_Hf(-1)", "Sommerfeld_factor_at_300_K": 1.0, "coefficient_at_300_K_cm³_per_s": 8.9e-08, "cross_section_cm²": {"150 K": 1.6e-14, "450 K": 7.6e-15}, "its_activation_energy_near_300_K_eV": -0.02}}, "hole_capture": {"reaction": "N_O–Ta_Hf(-1) + h⁺ → N_O–Ta_Hf(0)", "centre": "attractive", "energy_released_eV": {"HSE06": 5.01, "DD-r²SCAN": 5.35, "HISS": 5.57, "r²SCAN": 4.24}, "barrier_on_the_curves_eV": {"HSE06": "over 2.5", "DD-r²SCAN": "over 2.5", "HISS": "over 2.5", "r²SCAN": "over 2.5"}, "Marcus's_barrier_eV": {"HSE06": "over 2.5", "DD-r²SCAN": "over 2.5", "HISS": "over 2.5", "r²SCAN": "over 2.5"}, "emitted_light_eV": {"HSE06": 4.11, "DD-r²SCAN": 4.4, "HISS": 4.58, "r²SCAN": 3.45}, "its_width_at_0_K_eV": {"HSE06": 0.52, "DD-r²SCAN": 0.53, "HISS": 0.55, "r²SCAN": 0.5}, "absorbed_light_that_frees_the_carrier_eV": {"DD-r²SCAN": 6.19, "HISS": 6.49}, "doubts_on_the_cross_section": "In HSE06 the capture releases over three times its relaxation energy, where one vibration gives far too little, and other routes usually take over. An attractive centre often captures much faster through its hydrogen-like states.", "direct_multiphonon_cross_section_at_300_K_cm²": {"HSE06": "under 1e-24", "DD-r²SCAN": "under 1e-24", "HISS": "under 1e-24", "r²SCAN": "under 1e-24"}, "in_HSE06": {"coupling_eV_per_u½Å": 0.021, "coupling_taken_at": "N_O–Ta_Hf(0)", "Sommerfeld_factor_at_300_K": 9.0}}, "agreement_between_methods": {"the_level_lies": {"in the gap's upper half": "HSE06, DD-r²SCAN, HISS and r²SCAN"}, "the_lower_barrier_on_the_curves_is": {"the electron's": "HSE06, DD-r²SCAN, HISS and r²SCAN"}, "the_electron's_capture_is": {"not inverted": "HSE06 and r²SCAN", "inverted": "DD-r²SCAN and HISS"}, "the_hole's_capture_is": {"inverted": "HSE06, DD-r²SCAN, HISS and r²SCAN"}, "range_of_λ_among_the_hybrids_as_percent_of_its_mean": 14}, "atoms_in_HSE06": {"orbital_that_takes_the_carrier": "By Löwdin's projections at x = 0.5 and one k-point, which can make like atoms differ, it has 64% on Ta1 (mostly d), and 3% on the half of the atoms that is furthest from the defect.", "bonds_and_near_distances_that_change_most_Å_from_0_to_-1": ["O6–Ta1 2.228 → 2.352", "Zr5–O2 2.364 → 2.262", "O1–Ta1 1.969 → 2.065", "Zr4–O1 2.214 → 2.126", "Zr3–O5 2.269 → 2.190", "O2–Ta1 2.058 → 2.134"], "columns": "atom | place at x = 0, in Å from the defect's middle | move to x = 1, in Å | moments at x = 0 and 1, in μB | Bader charges likewise", "nearest_atoms": ["Ta1 | -0.48 0.62 0.59 | 0.04 0.02 0.06 | 0.00 0.67 | 3.01 2.63", "N1 | 0.48 -0.62 -0.59 | 0.04 -0.01 -0.02 | 0.00 0.01 | -1.67 -1.72", "O1 | -1.38 2.23 -0.09 | -0.03 0.07 -0.02 | 0.00 0.02 | -1.34 -1.37", "O2 | -1.82 -0.31 1.85 | -0.07 0.01 0.04 | 0.00 0.03 | -1.36 -1.38", "O3 | 1.18 1.71 -0.05 | 0.00 0.08 -0.10 | 0.00 0.03 | -1.35 -1.36", "O4 | 0.00 1.66 2.36 | 0.01 0.00 0.03 | 0.00 0.01 | -1.35 -1.36", "Zr1 | -0.82 -1.67 -1.89 | 0.01 0.02 0.02 | 0.00 0.01 | 2.70 2.69", "O5 | 0.74 -0.66 1.91 | -0.02 -0.08 0.06 | 0.00 0.03 | -1.36 -1.38", "Zr2 | 1.76 0.65 -1.89 | -0.01 0.00 0.00 | 0.00 0.02 | 2.71 2.70", "O6 | -2.11 -0.30 -0.61 | -0.02 -0.05 -0.03 | 0.00 0.01 | -1.36 -1.37", "Hf1 | 2.10 -1.66 0.60 | -0.01 0.02 -0.01 | 0.00 0.01 | 2.75 2.74", "O7 | 0.75 -0.69 -3.20 | -0.01 0.00 -0.02 | 0.00 0.00 | -1.38 -1.39", "O8 | 3.18 -0.31 -0.64 | 0.02 0.02 0.00 | 0.00 0.00 | -1.39 -1.39", "Zr3 | -0.84 -1.69 3.18 | -0.02 0.01 -0.01 | 0.00 0.02 | 2.74 2.73", "Zr4 | -0.83 3.36 -1.92 | 0.00 -0.03 0.04 | 0.00 0.02 | 2.74 2.73", "Zr5 | -3.49 0.69 3.19 | 0.01 -0.02 -0.02 | 0.00 0.01 | 2.74 2.73"]}, "curves_in_HSE06": {"columns": "x | Q in u½Å | the cell's energy in eV above its own minimum, of N_O–Ta_Hf(0) | of N_O–Ta_Hf(-1). Brackets mark a point that the curve leaves out, as one charge's electrons are changing their state there or before it, and a dash one that wasn't obtained.", "points": ["-1.93 | -3.42 | 2.615 | –", "-1.44 | -2.55 | 1.412 | –", "-0.96 | -1.70 | 0.609 | –", "-0.47 | -0.84 | 0.145 | (0.762)", "0.00 | 0.00 | 0.000 | 0.487", "0.25 | 0.44 | 0.039 | 0.287", "0.50 | 0.88 | 0.156 | 0.131", "0.75 | 1.33 | 0.347 | 0.033", "1.00 | 1.77 | 0.612 | 0.000", "1.51 | 2.68 | 1.382 | 0.146", "2.04 | 3.61 | 2.476 | 0.604", "2.58 | 4.56 | 3.905 | 1.403", "3.14 | 5.55 | 5.733 | 2.603"]}, "host_crystal": {"primitive_cell_Å": ["0.0000 5.0511 0.0000", "-0.0077 0.0000 5.0781", "5.2654 0.0000 -0.0080"], "supercell_matrix": [[-2, 1, -1], [1, -2, -1], [-1, -2, 1]], "nearest_image_Å": 12.5, "means_over_directions_in_r²SCAN": {"optical_permittivity": 4.88, "static_permittivity": 23.6, "mean_longitudinal_optical_phonon_meV": 83}, "masses_of_one_band_and_valley_in_HSE06": {"electron": {"density_of_states": 1.8, "harmonic_mean": 1.8}, "hole": {"density_of_states": 2.5, "harmonic_mean": 1.7}}}, "run_times": ["HSE06 relaxation and search for lower electronic states in our DFT code, 3 runs (144 atoms): 33 to 58 s each on one H100.", "HSE06 in our DFT code: both charges' relaxations, the points of both curves, and the searches for lower electronic states (144 atoms): 252 s on one H100.", "HSE06 relaxation of the perfect supercell, and band edges in the primitive cell, in our DFT code (144 atoms): 24 s on one H200.", "HSE06 electron–phonon couplings with the band edges in our DFT code (144 atoms): 158 s on one H100.", "DD-r²SCAN in our DFT code: both charges' relaxations, the points of both curves, and the searches for lower electronic states (144 atoms): 298 s on one H100.", "DD-r²SCAN relaxation of the perfect supercell, and band edges in the primitive cell, in our DFT code (144 atoms): 24 s on one H200.", "HISS in our DFT code: both charges' relaxations, the points of both curves, and the searches for lower electronic states (144 atoms): 398 s on one H100.", "HISS relaxation of the perfect supercell, and band edges in the primitive cell, in our DFT code (144 atoms): 34 s on one H200.", "r²SCAN in our DFT code: both charges' relaxations, the points of both curves, and the searches for lower electronic states (144 atoms): 981 s on 32 vCPUs (AMD EPYC 9755).", "r²SCAN relaxation of the perfect supercell, and band edges in the primitive cell, in our DFT code (144 atoms): 17 s on 32 vCPUs (AMD EPYC)."]}